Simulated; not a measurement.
{"formula": "Zr2RuPdSb2", "space_group": "I-42d", "property": "Mössbauer parameters", "of": {"nucleus": "99Ru"}, "method": {"name": "r²SCAN", "program": "dft", "known_error": "In our tests its isomer shifts missed 11 measured ones by 0.06 mm/s on average, of a range of 1.9."}, "notes": ["The parameters are for atoms at rest. Velocities are for the γ ray of 89.4 keV. The coupling is eQVzz, for the excited level's tabulated quadrupole moment Q of +231 mb (Stone, IAEA, INDC(NDS)-0833, 2021).", "The isomer shift is against Ru metal, from the density at the nucleus by a straight line that is fitted to the measured shifts of 11 sites. Four of those are complex ions, which we calculated in salts of our own choice. We haven't compared this nucleus's calculated couplings with measured ones.", "Spin–orbit coupling is left out, which can move the gradients at and beside Sb. In our tests it moved some heavy elements' by next to nothing, and Bi's in Bi₂Se₃ by over half."], "caution": "The crystal's structure or ground state is in some doubt; see the notes after the results.", "values": {"sites": {"Ru": {"isomer_shift_mm_per_s": -0.34, "quadrupole_coupling_mm_per_s": 0.05, "Vzz_1e21_V_per_m2": 0.59, "asymmetry": 0, "Vzz_axis": "along c"}}}, "structure": {"cell": {"a": 6.336, "c": 12.638}, "sites": [["Zr", "8d", 0.2443, 0.25, 0.125], ["Ru", "4a", 0, 0, 0], ["Pd", "4b", 0, 0, 0.5], ["Sb", "8d", 0.7559, 0.25, 0.125]], "relaxed_in": "r²SCAN", "starting_structure": "a calculated one from the Open Quantum Materials Database"}, "ground_state": {"method": "r²SCAN", "program": "dft", "energy_above_hull_meV_per_atom": 0, "magnetic_order": "none"}, "notes_on_the_results": {"notes": ["By Löwdin's projections, Ru's d orbitals hold 7.59 electrons, and dxy + dx²−y² − (dxz + dyz)/2 − dz² is +0.02, with z along the axis of Vzz. These counts move charge from anions to cations, so they compare only between sites with like neighbours, and to about 0.03 electron. A positive imbalance makes Vzz more positive, but uneven p orbitals, which aren't counted, often outweigh it.", "The remaining notes are on the crystal's structure and ground state.", "Without spin–orbit coupling, a narrow gap in r²SCAN of a compound of Sb, Te, Hg or Tl can be too wide as well as too narrow."]}, "run_times": {"this_property": ["r²SCAN single point with electric field gradients (12 atoms, 147 k-points): 17 s on 4 vCPUs (AMD EPYC).", "r²SCAN single point (12 atoms, 147 k-points): 27 s on 4 vCPUs (AMD EPYC).", "Together these used 2.9 vCPU-minutes."]}}